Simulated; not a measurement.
{"formula": "NbTe2", "space_group": "R3m", "property": "phonon-limited electrical resistivity", "method": {"name": "An attempt at harmonic phonons and their coupling to each spin's electrons by linear response in PBEsol, without spin–orbit coupling", "program": "dft", "known_error": "It leaves out magnons and disorder of the spins, and in our tests it gave 0.24 to 0.79 times the measured resistivities of seven magnets that are ordered at 300 K, and Fe's current a polarisation of 21%, against 77% measured in a film (arXiv:2412.20531)."}, "notes": ["It's in PBEsol since we don't run r²SCAN's linear response on magnets.", "The remaining notes are on the crystal's structure and ground state.", "r²SCAN+rVV10 can give a metal moments that are too large, or that the real one lacks, and can choose the wrong order."], "caution": "The crystal's structure or ground state is in some doubt; see the notes after the results.", "values": {"resistivity_300K_microohm_cm": null}, "structure": {"cell": {"a": 3.708, "c": 20.865}, "sites": [["Nb", "3a", 0, 0, 0], ["Te", "3a", 0, 0, 0.2464], ["Te", "3a", 0, 0, 0.4208]], "relaxed_in": "r²SCAN+rVV10", "starting_structure": "a calculated one from the Open Quantum Materials Database"}, "ground_state": {"method": "r²SCAN+rVV10", "program": "dft", "energy_above_hull_meV_per_atom": 0, "magnetic_order": "ferromagnetic", "kind_of_order_is_decided_in_this_method": false}, "notes_on_the_results": {"notes": ["No value is given. PBEsol loses its moments, so the response would be of another state than the ground state's. Either state may be the real one.", "The remaining notes are on the crystal's structure and ground state.", "The magnetic order is undecided, since the lowest states are too close to rank with confidence."]}, "run_times": {"this_property": ["PBEsol single point (3 atoms, 108 k-points, spin-polarised): 8 s on 4 vCPUs (Intel Xeon).", "PBEsol relaxation, 2 runs (3 atoms): 18 s (500 k-points, spin-polarised, 7 steps) and 55 s (2,916 k-points, 6 steps) on 4 vCPUs (Intel Xeon).", "PBEsol relaxation (3 atoms, 2,916 k-points, spin-polarised, 2 steps): 15 s on 16 vCPUs (Intel Xeon).", "Together these used 9.4 vCPU-minutes."]}}